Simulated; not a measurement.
{"formula": "NiGeO3", "space_group": "R-3", "property": "electronic permittivity and Born charges", "method": {"name": "HSE06 perturbation theory, with the ions held, on the structure from r²SCAN+U (U = 2.4 eV on Ni), in its magnetic order", "program": "dft", "known_error": "In our tests of HSE06 on 15 magnetic insulators, beside four in which it gave no value or didn't finish, the electronic permittivity was typically 6% from the measured one, and no crystal's mean error was much over 10%, except in two compounds of Eu, whose values were 20 and 51% too high."}, "notes": ["The indices and the reflectance, at normal incidence, hold well below the gap and above the vibrations, and the polarisability is by Clausius and Mossotti's relation. A single permittivity is a mean over directions, and the single index and the reflectance follow from the mean electronic permittivity. The principal indices are listed lowest first, and the birefringence is their spread.", "Tensors have x along a and y in the plane of a and b, and a Born tensor is that of the atom at its site's listed position, with a row for each direction of the field.", "The structure's stability wasn't tested in HSE06.", "The remaining notes are on the crystal's structure and ground state.", "In our tests on oxides of divalent Mn or Ni, the gap in r²SCAN with a U was mostly too narrow, by up to 1.8 eV.", "r²SCAN+U can choose the wrong magnetic order, or give one to a crystal that really has none."], "caution": "Some of these results are doubtful; see the notes after them.", "values": {"electronic_permittivity": 4.06, "refractive_index": 2.02, "principal_refractive_indices": [2.015, 2.015, 2.018], "birefringence": 0.003, "reflectance_below_the_gap": 0.113, "electronic_polarisability_Å3_per_formula_unit": 5.81, "electronic_permittivity_tensor": [[4.06, 0, 0], [0, 4.06, 0], [0, 0, 4.07]], "born_charges_e": [{"site": "Ni", "mean": 2.2, "tensor": [[2.08, 0.06, 0], [-0.06, 2.08, 0], [0, 0, 2.43]]}, {"site": "Ge", "mean": 4.06, "tensor": [[4.18, -0.1, 0], [0.1, 4.18, 0], [0, 0, 3.81]]}, {"site": "O", "mean": -2.08, "tensor": [[-2.17, -0.22, 0.35], [-0.24, -2.0, -0.24], [0.47, -0.26, -2.08]]}]}, "structure": {"cell": {"a": 4.929, "c": 13.738}, "sites": [["Ni", "6c", 0, 0, 0.1448], ["Ge", "6c", 0, 0, 0.3469], ["O", "18f", 0.0185, 0.3736, 0.9231]], "relaxed_in": "r²SCAN+U (U = 2.4 eV on Ni)", "starting_structure": "a calculated one from the Alexandria database"}, "ground_state": {"method": "r²SCAN+U", "program": "dft", "energy_above_hull_meV_per_atom": 25, "magnetic_order": "antiferromagnetic"}, "notes_on_the_results": {"notes": ["The field's k-mesh was a little too coarse. So HSE06's response is corrected by half of the change that PBEsol+U shows from that mesh to a converged one, since HSE06's electronic permittivity changed by about that share in our tests. Uncorrected, the mean electronic permittivity is 4.03."]}, "run_times": {"this_property": ["HSE06 single point (20 atoms, 16 k-points, spin-polarised): 18 s on 16 vCPUs (AMD EPYC).", "HSE06 DFPT permittivity and Born charges with their ground state (20 atoms, 16 k-points, spin-polarised): 18 min on 16 vCPUs (AMD EPYC).", "PBEsol+U single point (20 atoms, 50 k-points, spin-polarised): 10 s on 4 vCPUs (Intel Xeon).", "PBEsol+U single point (20 atoms, 242 k-points, spin-polarised): 10 s on 16 vCPUs (AMD EPYC).", "PBEsol+U single point with band energies, 2 runs (20 atoms, 242 k-points, spin-polarised): 8 s (bands at 18 k-points) and 15 s (bands at 69 k-points) on 16 vCPUs (AMD EPYC).", "PBEsol+U DFPT permittivity and Born charges with their ground state (20 atoms, 16 k-points, spin-polarised): 66 s on 16 vCPUs (AMD EPYC).", "PBEsol+U DFPT permittivity and Born charges with their ground state (20 atoms, 50 k-points, 320-point k-mesh for the field's response in a reduced basis, spin-polarised): 3.8 min on 32 vCPUs (AMD EPYC).", "Together these used 7.4 vCPU-hours."]}}